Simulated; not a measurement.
{"material": "P-1 HfZrO₄(001) on Im-3m Nb(100)", "what": "A dielectric film's permittivity, and the inverse capacitance of its ideal interface, calculated in r²SCAN+rVV10", "check_against_measurements": "The interface capacitance from this method failed its check against measurements, so it is only an ideal, abrupt interface's and shouldn't be taken for a real device's. On six measured capacitors it did worse than guessing, being about 60 m²/F too low for two of amorphous Al₂O₃, for which sapphire stood in, and from 7 too low to 9 too high for the others. The permittivities were far better than guessing, but also missed the bars that were set beforehand: the static one through a few crystals with soft modes, and the electronic one narrowly.", "cell": {"method": "Both lattices are from r²SCAN+rVV10 in VASP, and the electrode is strained to fit the film. This is the pair's smallest fit, whose faces needn't be those that would grow. The learned potential PET-MAD, with D3's dispersion, relaxed 32 placings and chose the endings and how the two lie. r²SCAN+rVV10 in our DFT code then relaxed the stack to 0.01 eV/Å, within any symmetry that it nearly had, and with the electrode's last 3 Å held where that potential left it. The DFT runs have no spin. It wasn't searched for unstable modes, and nothing tests whether the two would react.", "film": {"bulk_lattice_lengths_A": [5.118, 5.194, 5.295], "atoms": 120, "thickness_between_outer_atoms_A": 25.6, "plane_at_the_interface_before_relaxing": "2 O"}, "electrode": {"bulk_lattice_lengths_A": [3.294, 3.294, 3.294], "atoms": 30, "thickness_between_outer_atoms_A": 8.4, "plane_at_the_interface_before_relaxing": "5 Nb", "strain_in_the_plane": "−0.3% and −1.8%"}, "shortest_distance_across": "1.98 Å, from the electrode's Nb to the film's O"}, "warnings": ["The film is one ordered cell that stands in for an alloy, and its face is named on that cell's axes."], "definitions": "The permittivity is along the film's normal. For a film of thickness t, 1/C per area is t/(ε ε₀) plus this one interface's inverse capacitance, and a capacitor's other interface adds its own. t counts from where the film would begin if all its atoms had the density of its middle, and each Å by which that plane is moved into the film adds 11.29/ε m²/F. A negative value only means that the film acts thinner than t. The added oxide thickness is the same quantity in Å of SiO₂. The electrode's imperfect screening is included. A small part of that, the Fermi level's rise within its bands, was worked out from its levels outside the program. Here t counts from 0.97 Å above the electrode's highest atom. Our DFT code's own output counts t from the input's dielectric_boundary, midway between the two sides, and lacks that small part, so it prints another value.", "with_relaxed_ions": {"method": "r²SCAN+rVV10, on 4×4 k-points with 0.15 eV of Gaussian smearing. A charged sheet over the film draws in 3×10¹² electrons per cm², and the values come from a straight line through the potential's change in the film. The ions relax in its field, at 0 K, with the film free along its normal and in shear but clamped in its plane. Constant forces cancel those that the first relaxation left.", "program": "Our DFT code (PAW, 500 eV)", "known_error": "The permittivity was a median of 4% from measurements at room temperature, on 39 crystals, but four of the five measured above 30 came out 18 to 110% too high. The inverse capacitance failed its check, and in trials on about 40 stacks a thicker film, a tighter relaxation or an electrode's finer k-mesh moved it by up to 0.8 m²/F, but for one that then fell into another structure.", "errors_from_the_lines_bend_and_any_leak_alone": {"permittivity": 0.07, "inverse_capacitance_m2_per_F": 0.04}, "static_permittivity": 15.4, "inverse_interface_capacitance_m2_per_F": -1.4, "added_oxide_thickness_A": -0.5}, "with_frozen_ions": {"method": "r²SCAN+rVV10, on 4×4 k-points with 0.15 eV of Gaussian smearing. A charged sheet over the film draws in 3×10¹² electrons per cm², and the values come from a straight line through the potential's change in the film. The ions are frozen.", "program": "Our DFT code (PAW, 500 eV)", "known_error": "The permittivity was 5% too high on average, against 36 measured crystals. This inverse capacitance wasn't compared with measurements. A k-mesh twice as fine moved it by up to 0.3 m²/F on ten electrodes. VASP repeated it within 0.5 on five of the six stacks that had a value in both codes.", "errors_from_the_lines_bend_and_any_leak_alone": {"permittivity": 0.006, "inverse_capacitance_m2_per_F": 0.04}, "electronic_permittivity": 4.52, "inverse_interface_capacitance_m2_per_F": -2.4, "added_oxide_thickness_A": -0.8}, "bulk_crystal": {"method": "The dielectric response of the film's bulk crystal in r²SCAN+rVV10, along the film's normal, at 0 K and in a fixed cell", "program": "our DFT code", "known_error": "Against measurements, the electronic value was 5% too high on average (41 crystals). The static one was a median of 5% off (43), but up to 60% too high where a mode is soft, and over three times too high in rutile.", "pressure_at_this_lattice_GPa": -0.1, "static_permittivity": 15.5, "electronic_permittivity": 4.53}, "structure": {"about": "As relaxed above. The first 120 atoms are the film's.", "cell_in_the_plane_A": [[-5.106, 5.194], [-5.131, -5.194]], "symbols": "O O Zr Hf O O O O Hf Zr O O O O Zr Hf O O O O Hf Zr O O O O Zr Hf O O O O Hf Zr O O O O Zr Hf O O O O Hf Zr O O O O Zr Hf O O O O Hf Zr O O O O Zr Hf O O O O Hf Zr O O O O Zr Hf O O O O Hf Zr O O O O Zr Hf O O O O Hf Zr O O O O Zr Hf O O O O Hf Zr O O O O Zr Hf O O O O Hf Zr O O Nb Nb Nb Nb Nb Nb Nb Nb Nb Nb Nb Nb Nb Nb Nb Nb Nb Nb Nb Nb Nb Nb Nb Nb Nb Nb Nb Nb Nb Nb", "positions_A": "-6.58 -1.59 41.35; -4.28 0.96 41.00; -7.81 -0.30 40.46; -5.44 -2.83 40.18; -3.91 3.58 39.69; -1.89 1.25 39.29; -6.65 -1.30 38.78; -4.68 1.61 38.26; -3.00 2.75 37.87; -0.75 0.15 37.49; -9.34 -1.02 37.11; -2.34 1.25 36.54; -7.00 -1.44 36.20; -5.15 -4.36 35.57; -8.55 -0.31 35.25; -6.33 -2.89 34.83; -4.62 3.41 34.51; -2.76 1.20 33.87; -7.41 -1.35 33.60; -5.57 -3.56 32.93; -3.84 2.73 32.63; -1.63 0.14 32.21; -5.02 4.23 31.92; -3.20 1.26 31.23; -7.83 -1.44 31.00; -0.90 0.78 30.30; -9.41 -0.31 30.01; -7.19 -2.90 29.59; -5.47 -1.83 29.31; -3.63 1.18 28.61; -8.27 -1.36 28.38; -6.44 -3.55 27.69; -4.70 2.72 27.40; -2.49 0.13 26.98; -5.88 -0.96 26.70; -4.06 1.25 26.00; -8.69 -1.44 25.76; -1.75 0.78 25.08; -5.14 -0.32 24.78; -2.92 2.28 24.36; -6.34 -1.82 24.07; -4.49 1.17 23.38; -4.00 3.82 23.13; -2.14 1.59 22.49; -5.57 -2.49 22.18; -3.35 0.13 21.73; -6.79 -1.03 21.43; -4.94 1.21 20.79; -4.44 3.70 20.50; -2.57 0.84 19.86; -6.07 -0.43 19.51; -3.89 2.19 19.07; -7.32 -1.89 18.71; -5.23 -4.02 18.21; -4.84 3.80 17.84; -3.12 1.42 17.05; -6.47 -2.81 16.98; -4.81 0.08 16.47; -7.02 -0.81 16.31; -0.75 0.21 15.90; -1.46 -1.59 41.35; -4.29 -4.23 41.00; -2.69 -0.30 40.46; -5.43 2.36 40.18; -3.92 -1.62 39.69; -7.01 1.25 39.29; -1.54 -1.30 38.78; -4.69 -3.59 38.26; -3.01 -2.45 37.87; -5.87 0.15 37.49; -4.22 -1.02 37.11; -7.46 1.25 36.54; -1.88 -1.44 36.20; -5.14 0.83 35.57; -3.43 -0.31 35.25; -6.32 2.31 34.83; -4.63 -1.78 34.51; -7.88 1.20 33.87; -2.30 -1.35 33.61; -5.56 1.64 32.93; -3.85 -2.46 32.63; -6.75 0.14 32.21; -5.03 -0.96 31.92; -8.32 1.26 31.23; -2.71 -1.44 31.00; -6.01 0.78 30.30; -4.29 -0.31 30.01; -7.18 2.29 29.59; -5.46 3.37 29.30; -8.75 1.18 28.61; -3.15 -1.36 28.38; -6.43 1.64 27.68; -4.71 -2.48 27.40; -7.61 0.13 26.98; -5.87 4.23 26.70; -4.08 -3.94 26.00; -3.57 -1.44 25.76; -6.87 0.78 25.06; -5.14 4.87 24.78; -2.94 -2.91 24.36; -6.32 3.37 24.06; -4.49 -4.02 23.39; -4.01 -1.37 23.14; -7.28 1.61 22.45; -5.56 2.69 22.16; -8.47 0.12 21.74; -1.66 -1.03 21.41; -4.93 -3.96 20.80; -4.44 -1.46 20.52; -7.76 0.77 19.77; -0.84 -0.27 19.59; -3.74 -2.83 19.09; -2.16 -1.56 18.67; -5.40 1.05 18.28; -4.95 -1.47 17.91; -8.12 1.88 17.09; -6.64 3.36 16.73; -8.89 0.07 16.69; -3.10 -0.91 15.73; -5.71 1.84 15.88; -4.65 -0.26 6.00; -6.70 -1.29 7.50; -4.65 -0.25 9.15; -6.75 -1.26 10.89; -4.71 -0.18 12.57; -6.75 -1.37 14.28; -3.62 2.86 6.00; -5.67 1.82 7.50; -3.63 2.87 9.13; -5.70 1.82 10.85; -3.60 2.93 12.47; -5.58 2.00 13.91; -1.58 -1.30 6.00; -3.63 -2.33 7.50; -1.59 -1.28 9.13; -3.66 -2.29 10.91; -1.67 -1.24 12.43; -3.89 -2.15 14.21; -5.68 -3.37 6.00; -2.60 0.79 7.50; -5.69 -3.35 9.15; -2.63 0.81 10.89; -5.74 -3.32 12.45; -2.43 0.79 14.44; -7.72 0.78 6.00; -9.77 -0.25 7.50; -7.72 0.80 9.14; -9.77 -0.20 10.83; -7.79 0.85 12.54; -10.00 -0.17 13.99"}, "run_times": ["structure search with the learned potential PET-MAD and D3 (150 atoms): 363 s on 16 vCPUs (AMD EPYC).", "r²SCAN+rVV10 relaxation of the stack in our DFT code (150 atoms): 832 s on 32 vCPUs (AMD EPYC).", "r²SCAN+rVV10 gating of the stack with frozen ions in our DFT code (150 atoms): 734 s on 32 vCPUs (AMD EPYC).", "r²SCAN+rVV10 gating of the stack with relaxed ions in our DFT code (150 atoms): 4,748 s on 60 vCPUs (Intel Xeon).", "r²SCAN+rVV10 dielectric response of the bulk crystal in our DFT code (12 atoms): 99 s on 16 vCPUs (AMD EPYC)."]}